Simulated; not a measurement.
{"material": "amorphous SiO₂/largely crystalline HfO₂ with an oxide layer of 75% Ti and 25% Nb", "family": "dipole layers between amorphous silica and largely crystalline hafnia", "design": {"dopant": "Ti", "codopant": "Nb", "share": 25}, "added_cations_1e14_per_cm2": {"Nb": 1.81, "Ti": 5.44}, "method": "Learned potentials made this structure. NEP89 quenched the two films, and PET-MAD relaxed them, and then, with every mass set to 25 u, melted the middle of the stack at 5000 K, held it at 3200 K for 4.5 ps, cooled it to 1400 K in 9 ps and then to 100 K, and relaxed it. r²SCAN at 500 eV (PAW, Γ point, dipole correction) then relaxed it for up to 12 steps, towards 0.12 eV/Å. Atoms tagged 0 stayed where the potentials put them, and those tagged 2 moved as one body. The undoped stacks' and crystalline oxides' values were calculated beforehand in the DFT code, with the same PAW files. A threshold shift is the vacuum step of a blank, which is the same stack with a layer of HfO₂, less this stack's.", "check_against_measurements": "This method missed its check: for six elements, differences between mean shifts were 0.32 V off, where 0.25 was allowed and predicting no change gives 0.44. That supports a large change's direction, and not its size. The other quantities are unchecked. No measured shift was compared for Nb. Measured with Ti alone, in other stacks: about +0.25 V for 1 nm of its oxide (Maeng et al., Applied Physics Letters 96, 082905, 2010).", "limits": "There is no silicon channel, gate metal or fixed charge, and the layer was put at the interface by hand. The potentials have no explicit long-range electrostatics. PET-MAD's energies favour large dipoles more than r²SCAN's do, so it probably exaggerates differences between layers. The slab's free faces can set its gap. The melt's height is fixed by an assumed volume for each oxide, which the added thickness mostly repeats.", "note": "This is one small glass. Its step scatters from glass to glass by 0.6 to 1.2 V, depending on the layer, so only the mean of many is a prediction. A state's shares are as the DFT code divides it among the atoms, and another division would give other shares.", "zero_of_the_shifts": "The blank only adds HfO₂ to HfO₂, which should shift nothing, yet its vacuum step lies 0.26 ± 0.05 V from that of the stack with no layer, for an unknown cause. So the zero of these shifts is unsure by about that much, and those from the blank were mostly more negative than the measured ones. This layer's mean shift is negative from the blank and positive from the stack with no layer, so the calculation doesn't show which way it moves a threshold.", "threshold_shift_of_all_cells_V": {"mean": -0.107, "standard_error": 0.066, "cells": 125, "mean_from_the_stack_with_no_layer": 0.155}, "r2SCAN": {"vacuum_step_hafnia_less_silica_eV": -3.224, "slab_gap_eV": 1.835, "highest_filled_state_shares": {"Si": 0.04, "O": 0.95, "Hf": 0.0, "Ti": 0.01, "Nb": 0.0}, "lowest_empty_state_shares": {"Si": 0.0, "O": 0.29, "Hf": 0.04, "Ti": 0.14, "Nb": 0.53}, "threshold_shift_V": 1.716, "largest_force_left_eV_per_angstrom": 0.12, "dopants": {"Nb": {"effective_coordination_number": 5.41, "oxygen_bond_angstrom": 1.977, "share_of_its_oxygens_on_Si": 0.25, "share_of_its_oxygens_on_Hf": 0.58}, "Ti": {"effective_coordination_number": 4.71, "oxygen_bond_angstrom": 1.908, "share_of_its_oxygens_on_Si": 0.39, "share_of_its_oxygens_on_Hf": 0.58}}, "Si_O_Si_bridges": 40, "oxygens_on_one_Si": 16, "O_O_bonds": 0}, "structure_from_the_learned_potentials": {"cell_angstrom": [10.5, 10.5, 29.0], "elements": "Si O O O O O O Si O Si O O Si O Si Si O O O O O O O Si O Si Si Si O Si O O Si O Si O O O Si Si O O O O O O Si Si O O O O O O Si Si O O O O O Si Si O O O O Si O Si O Si O Hf Hf O Hf Hf Hf O O Hf Hf O O Hf Hf O Hf O O O O O O O Hf O Hf Hf O O O Hf O O O O O O Hf O O Hf O O O Hf O O O Hf O O O Hf O Hf O O O O O O O Hf Hf O Hf Hf O O O O O O Ti O O O O O Ti Ti O Nb O Nb Ti O O O O O O Ti Ti O O", "tags": "0001010101010001011001101010100111000001011010011110001100101100101111101222212122212212112121222111122122112211111112222221122111212121122121111111111111111111111111111", "positions_angstrom": [[4.192, 7.309, 6.252], [10.113, 2.678, 6.928], [5.676, 0.878, 5.13], [2.311, 1.934, 13.385], [7.445, 2.252, 6.636], [4.852, 5.877, 9.797], [2.158, 2.069, 6.407], [4.55, 9.625, 11.342], [2.629, 6.923, 6.025], [1.137, 2.364, 12.413], [1.363, 6.406, 8.353], [2.451, 5.165, 10.43], [7.486, 5.762, 8.587], [6.693, 7.176, 8.474], [5.198, 10.013, 5.949], [8.241, 0.335, 9.75], [8.448, 8.192, 6.386], [7.608, 5.258, 10.065], [6.37, 5.551, 14.812], [10.499, 6.681, 5.985], [5.989, 3.708, 5.262], [3.897, 3.205, 9.912], [1.643, 7.456, 10.978], [3.377, 1.341, 7.202], [1.486, 7.865, 13.645], [1.363, 6.176, 6.725], [0.842, 7.503, 15.082], [5.959, 2.256, 6.012], [4.406, 0.686, 10.954], [1.162, 3.162, 7.088], [6.44, 9.789, 6.97], [6.703, 4.642, 18.133], [1.32, 6.191, 9.984], [9.306, 0.146, 10.958], [8.837, 1.728, 7.233], [5.156, 6.067, 5.893], [8.263, 9.516, 8.789], [6.666, 4.734, 7.632], [5.213, 7.354, 9.09], [10.044, 4.814, 11.919], [4.788, 8.552, 5.346], [3.662, 0.354, 15.053], [8.793, 3.797, 11.757], [4.737, 2.256, 7.112], [6.801, 0.593, 10.342], [1.644, 3.34, 8.644], [6.424, 5.077, 6.038], [9.119, 0.57, 12.513], [7.386, 7.203, 16.468], [0.779, 3.962, 12.539], [6.792, 5.482, 12.524], [8.926, 6.031, 7.903], [8.643, 1.626, 8.84], [3.774, 10.405, 6.618], [3.662, 1.775, 14.247], [7.331, 4.409, 11.401], [4.245, 7.67, 7.85], [7.83, 5.786, 5.538], [4.982, 8.526, 10.192], [1.404, 4.589, 6.402], [9.454, 5.956, 12.915], [2.474, 7.859, 12.334], [8.938, 6.659, 6.393], [8.978, 0.225, 6.621], [10.311, 1.574, 12.868], [2.813, 1.052, 8.7], [10.435, 5.53, 10.509], [2.518, 2.368, 9.628], [1.6, 2.036, 10.898], [3.97, 4.703, 10.53], [5.712, 9.676, 12.506], [8.029, 9.513, 7.178], [7.829, 9.63, 20.177], [9.615, 1.458, 23.443], [4.367, 9.292, 22.342], [0.868, 7.853, 23.866], [6.116, 1.457, 23.444], [0.791, 3.204, 18.457], [9.615, 6.708, 23.442], [3.42, 10.088, 18.031], [2.617, 8.175, 22.05], [7.865, 9.295, 22.345], [2.617, 6.705, 23.439], [4.424, 9.528, 20.229], [0.863, 5.412, 23.809], [0.866, 4.041, 22.34], [9.617, 5.781, 19.764], [7.861, 5.414, 23.816], [2.718, 0.597, 19.656], [0.935, 9.633, 19.934], [7.867, 2.607, 23.869], [9.742, 7.118, 15.19], [6.116, 2.927, 22.054], [6.122, 9.667, 18.116], [7.867, 7.856, 23.87], [4.366, 7.853, 23.868], [7.865, 4.044, 22.343], [2.637, 7.601, 18.514], [7.79, 8.179, 18.129], [6.159, 0.426, 19.742], [7.311, 7.902, 13.777], [2.616, 2.925, 22.048], [4.364, 2.604, 23.868], [2.467, 5.951, 19.801], [7.861, 0.165, 23.818], [9.604, 0.206, 21.858], [3.979, 5.671, 15.024], [4.455, 1.611, 19.988], [0.869, 2.603, 23.867], [2.612, 0.201, 21.857], [5.534, 6.185, 16.487], [9.764, 6.913, 17.91], [4.479, 4.257, 20.082], [2.699, 4.521, 16.145], [9.486, 4.438, 18.213], [0.718, 3.692, 16.435], [1.309, 5.983, 15.574], [0.867, 9.291, 22.341], [9.615, 8.179, 22.054], [6.111, 0.204, 21.858], [0.863, 0.162, 23.811], [4.366, 4.042, 22.341], [2.613, 5.45, 21.856], [0.728, 6.965, 19.997], [6.159, 2.118, 18.224], [6.116, 6.705, 23.442], [6.11, 5.454, 21.856], [6.112, 5.735, 19.796], [0.876, 1.567, 19.71], [9.445, 9.524, 18.169], [4.367, 0.162, 23.813], [7.897, 6.877, 19.77], [6.117, 8.178, 22.054], [4.487, 7.983, 16.538], [9.604, 5.454, 21.857], [4.762, 9.916, 16.326], [9.587, 0.402, 19.676], [9.616, 2.929, 22.054], [2.616, 1.456, 23.441], [0.7, 8.337, 18.255], [4.366, 5.411, 23.812], [9.405, 1.991, 18.191], [5.855, 7.179, 18.406], [0.768, 4.331, 20.221], [3.846, 7.013, 12.687], [8.779, 4.765, 15.465], [4.316, 8.302, 18.771], [7.562, 1.09, 12.81], [8.998, 9.811, 13.524], [1.139, 8.517, 16.306], [6.471, 10.126, 15.36], [7.902, 4.282, 20.247], [7.116, 9.806, 13.715], [4.498, 3.111, 18.618], [4.989, 1.922, 13.355], [8.108, 6.346, 14.223], [4.362, 4.648, 17.404], [7.858, 3.096, 18.677], [4.911, 5.691, 13.334], [3.091, 9.302, 11.992], [3.505, 2.92, 15.396], [7.829, 1.672, 20.037], [4.311, 6.826, 20.134], [2.807, 2.422, 18.302], [6.324, 3.2, 11.15], [5.9, 1.508, 11.719], [10.09, 5.306, 16.41], [1.974, 4.959, 18.145], [4.291, 4.529, 12.137]]}, "structure_after_r2SCAN": {"cell_angstrom": [10.5, 10.5, 29.0], "elements": "Si O O O O O O Si O Si O O Si O Si Si O O O O O O O Si O Si Si Si O Si O O Si O Si O O O Si Si O O O O O O Si Si O O O O O O Si Si O O O O O Si Si O O O O Si O Si O Si O Hf Hf O Hf Hf Hf O O Hf Hf O O Hf Hf O Hf O O O O O O O Hf O Hf Hf O O O Hf O O O O O O Hf O O Hf O O O Hf O O O Hf O O O Hf O Hf O O O O O O O Hf Hf O Hf Hf O O O O O O Ti O O O O O Ti Ti O Nb O Nb Ti O O O O O O Ti Ti O O", "tags": "0001010101010001011001101010100111000001011010011110001100101100101111101222212122212212112121222111122122112211111112222221122111212121122121111111111111111111111111111", "positions_angstrom": [[4.192, 7.309, 6.252], [10.113, 2.678, 6.928], [5.676, 0.878, 5.13], [2.406, 1.921, 13.372], [7.445, 2.252, 6.636], [4.879, 5.878, 9.805], [2.158, 2.069, 6.407], [4.588, 9.621, 11.334], [2.629, 6.923, 6.025], [1.209, 2.33, 12.415], [1.363, 6.406, 8.353], [2.487, 5.163, 10.45], [7.486, 5.762, 8.587], [6.693, 7.176, 8.474], [5.198, 10.013, 5.949], [8.29, 0.325, 9.741], [8.448, 8.192, 6.386], [7.657, 5.244, 10.054], [6.478, 5.422, 14.75], [10.499, 6.681, 5.985], [5.989, 3.708, 5.262], [3.92, 3.202, 9.887], [1.677, 7.453, 10.931], [3.377, 1.341, 7.202], [1.546, 7.818, 13.577], [1.363, 6.176, 6.725], [0.919, 7.444, 15.003], [5.959, 2.256, 6.012], [4.458, 0.688, 10.981], [1.162, 3.162, 7.088], [6.44, 9.789, 6.97], [6.864, 4.565, 17.993], [1.35, 6.171, 9.961], [9.386, 0.152, 10.927], [8.837, 1.728, 7.233], [5.156, 6.067, 5.893], [8.263, 9.516, 8.789], [6.666, 4.734, 7.632], [5.213, 7.354, 9.09], [10.11, 4.761, 11.885], [4.788, 8.552, 5.346], [3.746, 0.29, 15.008], [8.855, 3.745, 11.729], [4.737, 2.256, 7.112], [6.858, 0.541, 10.378], [1.644, 3.34, 8.644], [6.424, 5.077, 6.038], [9.208, 0.534, 12.49], [7.507, 7.116, 16.384], [0.832, 3.924, 12.55], [6.882, 5.446, 12.484], [8.926, 6.031, 7.903], [8.643, 1.626, 8.84], [3.774, 10.405, 6.618], [3.757, 1.723, 14.222], [7.399, 4.363, 11.358], [4.245, 7.67, 7.85], [7.83, 5.786, 5.538], [5.001, 8.523, 10.193], [1.404, 4.589, 6.402], [9.535, 5.921, 12.865], [2.528, 7.832, 12.27], [8.938, 6.659, 6.393], [8.978, 0.225, 6.621], [10.404, 1.515, 12.896], [2.813, 1.052, 8.7], [10.489, 5.472, 10.484], [2.532, 2.372, 9.61], [1.642, 2.019, 10.898], [4.001, 4.693, 10.51], [5.751, 9.63, 12.504], [8.029, 9.513, 7.178], [7.941, 9.52, 20.057], [9.747, 1.338, 23.317], [4.499, 9.172, 22.216], [1.0, 7.732, 23.74], [6.248, 1.336, 23.317], [0.899, 3.09, 18.313], [9.747, 6.588, 23.316], [3.522, 9.97, 17.937], [2.749, 8.055, 21.923], [7.997, 9.174, 22.219], [2.749, 6.584, 23.313], [4.557, 9.412, 20.115], [0.995, 5.292, 23.682], [0.998, 3.921, 22.214], [9.753, 5.667, 19.642], [7.993, 5.294, 23.689], [2.827, 0.484, 19.54], [1.072, 9.527, 19.842], [7.999, 2.486, 23.743], [9.826, 7.05, 15.125], [6.248, 2.807, 21.928], [6.234, 9.581, 18.003], [7.999, 7.736, 23.744], [4.498, 7.733, 23.742], [7.997, 3.924, 22.217], [2.756, 7.474, 18.402], [7.915, 8.082, 18.035], [6.273, 0.328, 19.621], [7.368, 7.836, 13.722], [2.748, 2.804, 21.922], [4.496, 2.483, 23.742], [2.596, 5.836, 19.682], [7.993, 0.045, 23.692], [9.736, 0.085, 21.732], [4.099, 5.647, 14.98], [4.573, 1.496, 19.883], [1.001, 2.483, 23.741], [2.744, 0.08, 21.731], [5.664, 6.079, 16.41], [9.9, 6.809, 17.812], [4.615, 4.137, 19.982], [2.815, 4.479, 16.054], [9.611, 4.329, 18.089], [0.848, 3.621, 16.311], [1.414, 5.936, 15.499], [0.999, 9.171, 22.215], [9.747, 8.059, 21.928], [6.243, 0.084, 21.732], [0.995, 0.042, 23.684], [4.498, 3.922, 22.214], [2.745, 5.33, 21.73], [0.858, 6.85, 19.898], [6.262, 2.028, 18.105], [6.248, 6.585, 23.316], [6.242, 5.333, 21.73], [6.24, 5.621, 19.672], [0.978, 1.457, 19.577], [9.579, 9.422, 18.08], [4.499, 0.042, 23.687], [8.033, 6.754, 19.664], [6.249, 8.058, 21.928], [4.625, 7.897, 16.48], [9.736, 5.334, 21.731], [4.876, 9.829, 16.235], [9.707, 0.312, 19.549], [9.748, 2.809, 21.928], [2.748, 1.335, 23.314], [0.828, 8.234, 18.16], [4.498, 5.291, 23.686], [9.512, 1.887, 18.058], [6.001, 7.092, 18.325], [0.89, 4.204, 20.098], [3.895, 6.974, 12.632], [8.883, 4.688, 15.365], [4.437, 8.185, 18.656], [7.654, 1.046, 12.803], [9.089, 9.741, 13.461], [1.233, 8.459, 16.224], [6.592, 10.073, 15.31], [8.028, 4.15, 20.12], [7.203, 9.749, 13.653], [4.587, 2.991, 18.51], [5.098, 1.888, 13.371], [8.177, 6.284, 14.148], [4.481, 4.567, 17.358], [7.972, 2.993, 18.533], [5.005, 5.674, 13.264], [3.134, 9.288, 11.984], [3.626, 2.854, 15.391], [7.944, 1.571, 19.906], [4.439, 6.703, 20.016], [2.915, 2.288, 18.206], [6.378, 3.172, 11.122], [5.975, 1.485, 11.715], [10.194, 5.23, 16.296], [2.09, 4.842, 18.042], [4.359, 4.496, 12.117]]}, "run_times": ["melt and quench of 2 cells with the learned potential PET-MAD, 64 runs (169 atoms): 2,472 to 5,498 s each on 4 vCPUs (AMD EPYC, Intel Xeon).", "r²SCAN relaxation, 127 runs (169 atoms): 113 to 826 s each on 16 vCPUs (AMD EPYC, Intel Xeon).", "HSE06 single point, 4 runs (169 atoms): 507 to 950 s each on 16 vCPUs (AMD EPYC, Intel Xeon)."]}